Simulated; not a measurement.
{"formula": "YScHf2N4", "space_group": "Imma", "property": "Bader charges", "method": {"name": "r²SCAN, with Bader's analysis of the density", "program": "our DFT code", "known_error": "In our tests on over 100 crystals, our DFT code's and VASP's mean charges of an element differed by 0.01 e in the median, and by about 0.3 e at most, in perchlorates, where our DFT code's match a calculation with all the electrons."}, "notes": ["Sites are numbered by element in the order of the structure's list, and are given only where an element's atoms differ by 0.05 e or more.", "A Bader charge is not an oxidation state: in a salt it's usually smaller, and in an alloy it also counts how the atoms share the space.", "Our own script averages the atoms' charges, and gives any maximum of the density on a bond between two like atoms of a non-metal or metalloid to those atoms.", "Electrons between the atoms, as in an electride, count as an atom's unless the density has a maximum there.", "The values leave out spin–orbit coupling."], "values": {"mean_charges_e": {"Y": 1.81, "Sc": 1.75, "Hf": 2.17, "N": -1.98}, "charges_of_unlike_sites_e": {"Hf1": 2.13, "Hf2": 2.22}, "mean_basin_volumes_Å3": {"Y": 12.3, "Sc": 9.4, "Hf": 11.1, "N": 13.5}}, "structure": {"cell": {"a": 6.496, "b": 6.529, "c": 9.21}, "sites": [["Y", "4c", 0.25, 0.25, 0.25], ["Sc", "4a", 0, 0, 0], ["Hf", "4b", 0, 0, 0.5], ["Hf", "4d", 0.25, 0.25, 0.75], ["N", "8h", 0, 0.0155, 0.7472], ["N", "8i", 0.245, 0.25, 0.5075]], "relaxed_in": "r²SCAN", "starting_structure": "a calculated one from the Alexandria database"}, "ground_state": {"method": "r²SCAN", "program": "our DFT code", "energy_above_hull_meV_per_atom": 26, "magnetic_order": "none"}, "run_times": {"this_property": ["Our DFT code, r²SCAN single point with Bader charges (16 atoms, 8×8×8 k-mesh): 21 s on 16 vCPUs (AMD EPYC)."]}}